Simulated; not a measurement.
{"formula": "ScNiPtZn", "space_group": "I-4m2", "property": "electric field gradients and quadrupole couplings", "method": {"name": "r²SCAN", "program": "our DFT code", "known_error": "These runs use's own PAW data, which differ from the ground state's."}, "notes": ["The gradients are for atoms at rest. Vzz is the tensor's principal value of largest size. A coupling is the size of eQVzz/h, for the isotope's tabulated quadrupole moment Q (Stone, IAEA, INDC(NDS)-0833, 2021).", "Spin–orbit coupling is left out, which can move the gradients at and beside Pt. In our tests it moved some heavy elements' by next to nothing, and Bi's in Bi₂Se₃ by over half.", "We haven't compared a gradient at Pt with measurement, so the known error doesn't cover it."], "caution": "Some of these results are doubtful; see the notes after them.", "values": {"sites": {"Sc": {"Vzz_1e21_V_per_m2": -0.78, "asymmetry": 0.0, "isotope": "45Sc", "quadrupole_coupling_size_MHz": 4.16, "highest_NQR_line_MHz": 0.891}, "Ni": {"Vzz_1e21_V_per_m2": 0.01}, "Pt": {"Vzz_1e21_V_per_m2": 5.43, "asymmetry": 0.0, "Vzz_axis": "along c"}, "Zn": {"Vzz_1e21_V_per_m2": -1.85, "asymmetry": 0.0, "isotope": "67Zn", "quadrupole_coupling_size_MHz": 5.45, "highest_NQR_line_MHz": 1.64}}}, "structure": {"cell": {"a": 4.012, "c": 7.256}, "sites": [["Sc", "2a", 0, 0, 0], ["Ni", "2c", 0, 0.5, 0.25], ["Pt", "2d", 0, 0.5, 0.75], ["Zn", "2b", 0, 0, 0.5]], "relaxed_in": "r²SCAN", "starting_structure": "a calculated one from the Alexandria database"}, "ground_state": {"method": "r²SCAN", "program": "our DFT code", "energy_above_hull_meV_per_atom": 52, "magnetic_order": "none"}, "notes_on_the_results": {"notes": ["By Löwdin's projections in our DFT code, Pt's d orbitals hold 9.11 electrons, and dxy + dx²−y² − (dxz + dyz)/2 − dz² is 0.00, with z along the axis of Vzz. These counts move charge from anions to cations, so they compare only between sites with like neighbours, and to about 0.03 electron. A positive imbalance makes Vzz more positive, but uneven p orbitals, which aren't counted, often outweigh it.", "The gradient at Pt is what is left of large parts that cancel.", "The gradient at Ni is less sure than the known error says. In our repeats of gradients over 0.3 × 10²¹ V/m² that passed our other checks, our DFT code's and VASP's sizes differed by over a quarter at 17 of 48 sites of Ni, against 4% of the sites of most other elements.", "At Sc, Ni and Zn, a coarser mesh of k-points may change the gradient by up to a quarter, or by 0.04 × 10²¹ V/m² where it is small.", "At Ni the asymmetry comes out as 0.00, and 61Ni's coupling and highest NQR line as 0.031 and 0.016 MHz. Only Vzz is given as a value, and it shows only that the gradient is near zero, since in a metal so small a one may be mostly the k-mesh's noise."]}, "run_times": {"this_property": ["Our DFT code, r²SCAN single point with electric field gradients (4 atoms, 18,000 k-points): 2.0 min on 4 vCPUs (Intel Xeon).", "Our DFT code, r²SCAN single point with electric field gradients on a coarser k-mesh as a check (4 atoms, 6,400 k-points): 23 s on 4 vCPUs (Intel Xeon).", "Our DFT code, r²SCAN single point (4 atoms, 3,456 k-points): 34 s on 4 vCPUs (AMD EPYC).", "Together these used 12 vCPU-minutes."]}}